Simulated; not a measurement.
{"formula": "Ca2WO5", "space_group": "P2_1/c", "property": "effective masses", "method": {"name": "r²SCAN without spin–orbit coupling or phonons, as the bare bands' conductivity masses, averaged over each edge's carriers at 300 K", "program": "The DFT code and BoltzTraP2 26.3.1", "known_error": "We have no test on bands as narrow as its holes', whose masses depend strongly on the functional, and whose real carriers often hop as small polarons, while in our tests the electrons' masses of 12 semiconductors were 8% off HSE06's."}, "notes": ["A carrier's mass is the harmonic mean over directions.", "The distance to the next band is the least at one k-point, among the states within 0.1 eV of the edge.", "Spin–orbit coupling on its heavy atoms can change the masses markedly.", "The remaining notes are on the crystal's structure and ground state.", "In a wide-gap oxide of Ti, V, Nb, Ta, Mo or W, the gap in r²SCAN is typically 0 to 15% below the measured edge of absorption, by our tests."], "caution": "The crystal's structure or ground state is in some doubt; see the notes after the results.", "values": {"electron_mass_mₑ": 2.9, "electron_masses_by_direction_mₑ": {"at 2° from a": 1.3, "along b": 7.6, "at 2° from the normal to the ab plane": 7.8}, "electron_density_of_states_mass_mₑ": 4.0, "effective_density_of_conduction_states_at_300_K_per_cm3": 2e+20, "conduction_bottom_at": "Γ", "distance_to_the_next_conduction_band_eV": 0.0, "hole_mass_mₑ": 5.5, "hole_masses_by_direction_mₑ": {"along b": 3.1, "at 9° from the normal to the bc plane": 6.3, "at 9° from c": 15}, "hole_density_of_states_mass_mₑ": 5.2, "effective_density_of_valence_states_at_300_K_per_cm3": 3e+20, "valence_top_at": "Γ", "distance_to_the_next_valence_band_eV": 0.0}, "structure": {"cell": {"a": 7.435, "b": 5.285, "c": 11.062, "beta": 109.11}, "sites": [["Ca", "4e", 0.1542, 0.0812, 0.3137], ["Ca", "4e", 0.3406, 0.5103, 0.1292], ["W", "2a", 0, 0, 0], ["W", "2b", 0.5, 0, 0], ["O", "4e", 0.0055, 0.229, 0.6126], ["O", "4e", 0.1139, 0.7033, 0.6457], ["O", "4e", 0.2511, 0.1277, 0.0003], ["O", "4e", 0.3929, 0.6926, 0.9276], ["O", "4e", 0.4438, 0.1538, 0.8332]], "relaxed_in": "r²SCAN", "starting_structure": "a calculated one from the Materials Project"}, "ground_state": {"method": "r²SCAN", "program": "dft", "energy_above_hull_meV_per_atom": 41, "magnetic_order": "none"}, "notes_on_the_results": {"notes": ["The remaining notes are on the crystal's structure and ground state.", "Learned potentials relaxed some other structures of this formula and put them higher, and DFT didn't calculate them, so one may still be lower."]}, "run_times": {"this_property": ["r²SCAN single point with band energies, 5 runs (32 atoms, 24 k-points): from 13 s (bands at 42 k-points) to 45 s (bands at 320 k-points) on 16 vCPUs (AMD EPYC), summing to 2.7 min.", "BoltzTraP2, band interpolation and Boltzmann transport (32 atoms, 14 bands, 497 irreducible k-points): 6 s on 4 vCPUs (Intel Xeon).", "Together these used 44 vCPU-minutes."]}}